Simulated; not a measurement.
{"formula": "Ag3SbBr2F6", "space_group": "C2/m", "property": "core-level binding energy in X-ray photoemission", "of": {"line": "F 1s"}, "method": {"name": "HSE06 without the valence electrons' spin–orbit coupling, with a core electron taken out of one atom in a supercell of 48 atoms, and the valence electrons relaxed (ΔSCF)", "program": "dft", "known_error": "In our tests without moments, this calculation in HSE06 missed 25 measured lines of B to Ti by 0.45 eV on average, mostly on the low side."}, "notes": ["The hole leaves the supercell charged. The DFT code adds 0.60 eV for its periodic images, with the electrons' permittivity of 2.9 to 3.4 that it gives in r²SCAN.", "Counted from the valence band's top, an energy tells as much of that top as of the atom's charge, and a spectrum that is counted from the Fermi level would lie higher.", "The sites of F are numbered as the structure lists them, and a value without a site is the mean over its atoms.", "The energies are the calculation's own, with no measured line to set their scale. In the supercell, the DFT code's search for a lower state of the electrons was off. Satellites, vibrations and surfaces are left out.", "The remaining notes are on the crystal's structure and ground state.", "r²SCAN puts Cu's and Ag's filled d levels too high, so such a compound's gap is typically 1 to 2 eV too narrow, and can close."], "values": {"binding_energy_from_the_valence_band_top_eV": 682.89, "binding_energy_from_the_valence_band_top_by_site_eV": {"F1": 682.83, "F2": 682.92}, "counted_from": "the valence band's top"}, "structure": {"cell": {"a": 13.752, "b": 7.054, "c": 4.722, "beta": 92.15}, "sites": [["Ag", "2a", 0, 0, 0], ["Ag", "4f", 0.25, 0.25, 0.5], ["Sb", "2d", 0, 0.5, 0.5], ["Br", "4i", 0.1865, 0, 0.1392], ["F", "4i", 0.3896, 0, 0.7284], ["F", "8j", 0.0602, 0.3072, 0.7266]], "relaxed_in": "r²SCAN", "starting_structure": "a calculated one from the Alexandria database"}, "ground_state": {"method": "r²SCAN", "program": "dft", "energy_above_hull_meV_per_atom": 2, "magnetic_order": "none"}, "notes_on_the_results": {"notes": ["The same calculation in plain r²SCAN gives a mean of 684.35 eV. Part of that difference is the core's own, and alike in all of the element's crystals."]}, "run_times": {"this_property": ["HSE06 single point (12 atoms, 48 k-points): 27 s on 16 vCPUs (Intel Xeon).", "r²SCAN DFPT permittivity and Born charges with their ground state (12 atoms, 90 k-points, further k-points of its own for the field's response): 2.5 min on 16 vCPUs (Intel Xeon).", "pydefect, image-charge correction: 2 s on 4 vCPUs (AMD EPYC).", "HSE06 ΔSCF core-level binding energy from a ground state and a spin-polarised core-hole run, 2 runs (48 atoms, 12 k-points): 36 to 38 min each on 32 vCPUs (Intel Xeon).", "r²SCAN single point (12 atoms, 48 k-points): 12 s on 4 vCPUs (Intel Xeon).", "r²SCAN ΔSCF core-level binding energy from a ground state and a spin-polarised core-hole run, 2 runs (48 atoms, 12 k-points): 4.5 to 5.5 min each on 16 vCPUs (Intel Xeon).", "Together these used 43 vCPU-hours."]}}